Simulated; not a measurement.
{"formula": "Zn5Se4S", "space_group": "R3m", "property": "point defect", "of": {"defect": "Tm on Zn's site", "site": ["Zn", "3a", 0, 0, 0]}, "method": {"name": "r²SCAN supercell at one k-point, searched from several starting structures in PBEsol, corrected for its size, and set against HSE06's band edges, with the 4f electrons of Tm held in the core, as many as Tm³⁺ has", "program": "VASP 6.6.1, with our DFT code for the band edges and the permittivity, and pydefect 0.10.1 for the correction", "known_error": "This sort of defect wasn't checked systematically, but donors' levels deeper than 0.1 eV were 0.4 eV from measured ones on average, and anion vacancies' 0.6 eV; any level at which the 4f shell of Tm gains or loses an electron is missing, and so is any charge that needs one; formation energies were 0.5 eV off for Schottky and Frenkel pairs, nearly all in halides, and a like calculation of neutral oxygen vacancies was 0.8 eV off."}, "notes": ["The 4f electrons of Tm are held in the core, so any band edge, level or trapping that they would bring is left out.", "The remaining notes are on the crystal's structure and ground state.", "The gap in r²SCAN is typically 20 to 30% too narrow, by our tests."], "caution": "Some of these results are doubtful; see the notes after them.", "structure": {"cell": {"a": 3.967, "c": 48.6}, "sites": [["Zn", "3a", 0, 0, 0], ["Zn", "3a", 0, 0, 0.1978], ["Zn", "3a", 0, 0, 0.3956], ["Zn", "3a", 0, 0, 0.5988], ["Zn", "3a", 0, 0, 0.7968], ["Se", "3a", 0, 0, 0.1474], ["Se", "3a", 0, 0, 0.5484], ["Se", "3a", 0, 0, 0.7464], ["Se", "3a", 0, 0, 0.9495], ["S", "3a", 0, 0, 0.3476]], "relaxed_in": "r²SCAN", "starting_structure": "a calculated one from the Materials Project"}, "values": {"host_band_gap_eV": 2.45, "stable_charges": [1, 0], "transition_levels": [{"charges": "+1/0", "above_valence_band_eV": 2.43, "below_conduction_band_eV": 0.02, "kind": "shallow donor"}], "formation_energy_with_fermi_level_at_valence_band_top_eV": {"+1": -0.47, "0": 1.96, "-1": 4.87}, "formation_energy_with_fermi_level_in_mid_gap_eV": 0.76, "growth_for_these_energies": {"favours_the_defect": "most", "chemical_potentials_from_elements_at_0_K_eV": {"Tm": -3.07, "Zn": 0.0}, "in_equilibrium_with": ["the phases into which the crystal would decompose, in its place", "elemental Zn", "solid ZnSe from the Materials Project", "solid Tm₂S₃ from the Materials Project"]}}, "ground_state": {"method": "r²SCAN", "program": "our DFT code", "energy_above_hull_meV_per_atom": 8, "magnetic_order": "none"}, "repeats": [{"of": "the study of a defect", "report": ["With r²SCAN, our DFT code recomputed the charge states that are stable or nearly so, on VASP's structures, with other PAW files and elemental energies. The conditions of growth, the permittivity and HSE06's shift of the band edges weren't recomputed. Our DFT code's orbitals weren't examined, so VASP's runs decide which states count, and which of them move with a band edge. The f projector that our DFT code uses for Tm was set by agreement with VASP, so this repeat isn't wholly independent. VASP's values are in brackets. Counting from the valence-band top, it has (+1/0) shallow, about 0.024 eV from the conduction-band bottom by a hydrogen-like model (shallow, about 0.024 eV from the conduction-band bottom by a hydrogen-like model). The defect's formation energy in mid-gap is 0.75 eV (0.76 eV). A shallow level comes from our DFT code's own mass, but the search for a deeper state wasn't repeated.", "VASP finds no acceptor level, and the states that our DFT code repeated give none. A shallow level is a hydrogen-like estimate from our DFT code's own mass, and the search for a deeper state wasn't repeated."], "run_times": {"this_calculation": ["Our DFT code, r²SCAN single point, 2 runs (70 atoms, 1 k-point): 48 s and 67 s (charged cell) on 4 vCPUs (AMD EPYC).", "pydefect, finite-size charge corrections: 3 s on 4 vCPUs (AMD EPYC).", "Our DFT code, r²SCAN single point with band energies (10 atoms, 100 k-points, bands at 26 k-points): 17 s on 4 vCPUs (AMD EPYC).", "Together these used 9.0 vCPU-minutes."]}}], "notes_on_the_results": {"notes": ["Charges from +1 to −1 were calculated, in a supercell of 70 atoms whose images lie 10.5 Å apart. There, at one mean-value k-point, away from Γ, VASP relaxed twelve defect structures with PBEsol, and then, with r²SCAN, the best at each charge that the defect held. A relaxation stops, often at its first step in the second functional, once it is predicted to gain under 4 meV more in the first or 8 meV in the second, and that gain is counted. One that runs out of steps may have up to 50 meV left. The size correction (after Kumagai and Oba) uses a static permittivity of 9.3 to 9.4 by axis. Of three sites it is on the one that is lowest at a charge of +1, by 0.52 and 0.53 eV in PBEsol. Its other charges were started only there, and on another site its levels may differ. Of the five sites that Zn has, only three were calculated.", "Aligned by the mean electrostatic potential, HSE06's valence-band top lies 0.34 eV below r²SCAN's, and its conduction-band bottom 0.22 eV above r²SCAN's, whose gap is 1.89 eV with the supercell's settings. Unless it is said below, a deep level stays put while those edges move, so its depth changes by that edge's shift.", "The level (+1/0) is shallow: no deeper state of its electron was found by a search that began in PBEsol, and a hydrogen-like model with a calculated band mass of 0.15 free-electron masses binds it by roughly 0.024 eV. No negative state was found to be stable in the gap (though the crossing (+1/−1) lies only 0.22 eV inside the conduction band).", "At a charge of +1, it has 3 S at 2.58 Å and 1 Se at 2.68 Å, where Zn had 3 S at 2.39 Å and 1 Se at 2.46 Å.", "At a charge of −1 it or the atoms near it can rearrange, but the best such structure that was found misses being stable by 0.46 eV where it comes nearest: it has 3 S at 2.57 to 2.67 Å, 1 Se at 2.71 Å and 2 Zn at 2.95 to 3.01 Å, where Zn had 3 S at 2.39 Å and 1 Se at 2.46 Å, and lies 0.3 Å off the site, and 2 Zn atoms have moved 0.9 to 1.0 Å towards the defect's site.", "These energies put the crystal 8 meV per atom above its competing phases of other formulas, which is within the functional's error, so it is taken as level with them, which narrows the chemical potentials' range or fixes them.", "With the Fermi level less than 0.47 eV above the valence-band top its energy is below zero, so it would form until it had pushed the Fermi level back.", "Only the nearest neighbours are listed, so longer bonds may be left out. HSE06 often makes so wide a gap too narrow, by a few tenths of an eV or, in the widest, by over 2 eV, so levels may lie further from one edge or both than is given, and one just inside the true gap may be missed. The edges' error also passes into the formation energies of charged states, and of those with a shallow or localised carrier."]}, "run_times": {"this_property": ["Our DFT code, r²SCAN single point (10 atoms, 49 k-points): 9 s on 4 vCPUs (AMD EPYC).", "Our DFT code, HSE06 single point (10 atoms, 49 k-points): 25 s on 16 vCPUs (AMD EPYC).", "Our DFT code, r²SCAN single point with band energies (10 atoms, 100 k-points, bands at 4 k-points): 13 s on 4 vCPUs (AMD EPYC).", "Our DFT code, r²SCAN DFPT Γ-point phonons, permittivity and Born charges with their ground state (10 atoms, 100 k-points, further k-points of its own for the field's response): 76 s on 16 vCPUs (AMD EPYC).", "pydefect, finite-size charge corrections, 16 runs: 2 to 4 s each on 4 vCPUs (AMD EPYC), summing to 41 s.", "Its runs, timed or not, include those on the perfect crystal, and any on an element, but not those behind its hull of competing phases."]}}